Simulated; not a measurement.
{"film": "amorphous In–Sb oxide (In:Sb = 5:1)", "defect": "an oxygen vacancy", "series": "Oxygen vacancies in amorphous In–Sb oxide (In:Sb = 5:1), from site to site", "method": "Plane-wave PAW DFT in our DFT code, at the one k-point (¼, ¼, ¼) and at the film's own fixed lattice. r²SCAN found the structures, with the middle of a smooth cutoff at 330 eV in the searches and then at 540 eV. HSE06, DD-PBE0 and HISS are single points at those structures, at 510 eV. DD-PBE0 has 1/ε∞ = 0.25 of exact exchange, by the film's calculated ε∞, and HISS is a double range-separated hybrid. An even number of electrons was relaxed without spin, and then tested for a lower magnetic state in r²SCAN, but in the hybrids only at saddles with a narrow gap. \"HSE06, relaxed\" is no single point, but has each structure converged again in HSE06. At each charge DFT relaxed starting structures about the site, and for a full shell that stayed there a learned potential proposed more. The lowest form at the site was taken, which needn't be the lowest in the cell. Where hops were searched, it then settled, step by step, into any lower minimum that it reaches with its electrons kept, either over less than 0.2 eV or, if that minimum is no hop away, by a way no higher than its lowest hop. Values are for the settled form unless they say otherwise. A vacancy lies at that O site of the perfect film which is left over when all O are matched to those by the least movement, so it can move while trapped electrons stay on some of the same metals. An ionised one often settles at another site, and its main level then includes that move. Annealing, which wasn't done, would let an ionised one find lower sites and the glass close up further about it, and so raise its levels. Where no other start held two electrons, some moved metals or an O by 1 to 3 Å to make room for them, and how fast such a form arises is unknown. A formation energy has the Fermi level at the conduction edge, counts O from ½O₂ and H from ½H₂ at rest, and has Kumagai and Oba's correction for a charge's images. A level (q/q′) is the Fermi level at which those charges tie. Levels are counted from the same method's conduction edge in the perfect cell, with its atoms at rest, so a negative one is in the gap and a positive one in the band. That edge is at Γ, from a 2×2×2 mesh. Electrons that spread over more than a quarter of the atoms are the band's, and give no value. Atoms' shares and charges, lengths and harmonic wavenumbers are r²SCAN's. A free energy adds the ideal gas and three modes for each atom that comes or goes, and no other change in the film's vibrations or edges. To see whether the glass itself had relaxed, each full shell's form was undone, with any missing O put back in the best of up to 25 holes. A form one hop away wasn't, and may include such a gain. It's the end of one of the lowest few hops, and others may end lower. A metal counts as bonded to O and to H within 2.65 and 2.45 Å for In and 2.55 and 2.25 Å for Sb. A bond to O is broken or made if it passes that by 0.15 Å on both sides. Coordinates are in Å from the O, the vacant site, the H or the middle of two H.", "film's_making": "The film is modelled by 6 cubic and periodic cells of 160 atoms, with no surface and no hydrogen of their own. They're fully oxidised (In at +3, Sb at +5), so no cation dopes them, and they have no carriers. A learned potential cooled each from a melt, at 30 K/ps from 1,900 to 700 K, at no pressure. Its cations began mixed at random, and cells so small can't show whether they would separate. 4 more of this film's cells were dropped for an O–O bond. r²SCAN relaxed the cells to zero pressure, though a cube keeps a shear stress, mostly of 1 to 2 GPa, and aged them: it put a vacancy (neutral, and +2) or a proton at each O, or a hydride beside each metal atom, relaxed, undid that and relaxed again, and kept forms that were over 0.04 eV lower with no O–O or metal–metal bond. A wider search can still find lower ones. A sputtered or ALD film isn't made so, and its structure may differ.", "known_errors": "A random sample of defects was repeated, across some tens of amorphous oxides of In or Sn with various other cations. At the same structures, 34 r²SCAN levels differed in VASP by 0.03 eV, and 70 formation energies by 0.05 (root mean squares; 2 and 4% of the gap). From each method's conduction edge, 136 levels lay on average 0.53 eV higher in r²SCAN than in the RPA with G₀W₀'s edge, and 0.38 higher in HSE06 (20 and 14% of G₀W₀'s gap). DD-PBE0's and HISS's differed from the RPA's by 2 and 4% of it (root mean squares), though their gaps are 19 and 23% wider. None of those was a one-electron level, or that of a hydroxyl's own search. The following tests are of the same methods in amorphous In–Ga–Zn oxides, and not in this film. At 34 sites r²SCAN's search was repeated with twice the effort and another seed. Of their 60 forms, 49 kept their energy within 0.05 eV. Seven came out lower, by up to 0.4 eV (about 30% of r²SCAN's gap), and four higher, by up to 0.75. Forms in five compositions were relaxed again in cells eight times as large, in r²SCAN at the lower cutoff and with no new search. Some bare vacancies then gave their electrons to the band, and fell by 0.4 to 1.5 eV (30% of r²SCAN's gap or more), so the small cell can hold forms that a film wouldn't. They were all three neutral ones whose filled level lay within 0.3 eV of the conduction edge, three of 13 from there to 0.7, and seven of nine at +1 within 0.6, but none of 13 deeper forms. With electrons kept at the defect, 39 levels moved by 0.05 eV (root mean square; 4% of that gap), and 81 formation energies by 0.06, but 20 others, in which more than five atoms move over 0.5 Å, by 0.18 (15%). Where the ionised vacancy barely stays at its site, how far it settles depends on the search. ", "lab_check": "Nothing that this method gives for defects in this film has been checked against measurements. Against six measured amorphous oxides with Sn or Mg, HSE06's gaps were on average 31% too narrow, and HISS's and DD-PBE0's 12 and 15% off (root mean squares). What follows is of the same method in oxides of In, Ga and Zn alone. We found no measured thermodynamic level or formation energy of this defect in an amorphous film, so those and their trends with composition are unchecked. In crystalline ZnO, each method makes the vacancy deep, with no stable +1 charge, as is observed. Its filled level's depth there was 32% (1.0 eV) less than its absorption peak's energy in HSE06, which misses our bar of 0.8 eV, and 9 to 11% less in DD-PBE0 and HISS. With no bar set, 53 neutral vacancies' filled levels in amorphous InGaZnO₄ were compared with the mean optical depths of states in two sorts of transistor, which were put down to vacancies only by comparison with DFT. On average HSE06's were 17 and 31% too shallow, DD-PBE0's 36 and 13% too deep, and HISS's within 15%. HSE06's gap of amorphous InGaZnO₄ is 21% under measured ones, and DD-PBE0's and HISS's are 8 to 9% over.", "cell": {"atoms": "In50 Sb10 O100", "side_Å": 12.85, "film's_density_g/cm³": 6.74}, "site": "cell 1, site 126 (InSb), an O that was chosen at random, apart from its cell's others", "that_O_in_the_perfect_film": {"its_metals_(and_how_many_O_each_has)": "Sb at 1.98 Å (6 O), In at 2.11 Å (6 O)", "Bader_charge_e": -1.29, "electron's_potential_energy_over_the_mean_at_O_eV": 0.17, "atoms_within_3.5_Å_xyz": "O 0.00 0.00 0.00; Sb 0.70 -1.85 0.10; In -1.43 -0.26 -1.53; O -0.99 -2.37 -0.90; O 2.29 -1.05 1.05; In 1.93 1.29 1.50; O -0.37 -2.16 1.69; O 1.70 -1.53 -1.62; In -0.94 -0.31 2.71; O 0.29 1.33 2.74; O -2.68 -0.65 1.63; O -2.14 1.71 -1.71; O -0.30 0.27 -3.33; O 3.09 1.38 -0.26; In -1.67 3.03 -0.04"}, "cell's_gap_eV": {"r²SCAN": 1.18, "HSE06": 2.13, "DD-PBE0": 2.82, "HISS": 3.06, "HSE06, relaxed": 2.23}, "calculated_static_permittivity_in_the_correction": 16.4, "charges": [{"charge": "+2", "starting_structures": "27, of which 3 went to another place or bonding", "film's_change": {"furthest_move": "O by 1.13 Å", "move_over_0.5_Å": "2 O, 1 Sb and 4 In", "bonds_broken": "3 In–O and 1 Sb–O", "bonds_made": "8 In–O and 1 Sb–O"}, "atoms_within_3.5_Å_xyz": "Sb 0.75 -2.08 0.12; In -1.49 -0.34 -1.76; O 2.02 1.16 -0.29; O -1.00 -2.15 -0.86; O 1.52 -1.45 -1.55; O 2.15 -1.13 1.14; O -0.36 -2.11 1.69; In 1.80 1.52 1.74; O 0.08 1.24 2.79; O -2.07 1.64 -1.66; O -2.70 -0.66 1.67; In -1.08 -0.49 3.02; O -0.29 0.27 -3.42; In -1.63 3.09 -0.05", "formation_energy_eV": {"r²SCAN": 3.19, "HSE06": 3.12, "DD-PBE0": 3.76, "HISS": 4.18, "HSE06, relaxed": 3.19}, "of_which_the_images'_correction_in_r²SCAN_eV": 0.38, "a_lower_form_one_hop_away": {"hop": "the vacancy moves", "barrier_in_r²SCAN_eV": 0.42, "formation_energy_eV": {"r²SCAN": 2.17, "HSE06": 2.31, "DD-PBE0": 2.94, "HISS": 3.51, "HSE06, relaxed": 2.37}}}, {"charge": "+1", "starting_structures": "4", "trapped_electrons": {"of_the_highest_filled_level": "Sb with 5 O has 16% (and gains 0.40 e), In with 5 O has 13% (and gains 0.20 e)", "closest_of_those_metals": "Sb–In at 3.15 Å, against 3.12 in the perfect film"}, "film's_change": {"furthest_move": "O by 1.02 Å", "move_over_0.5_Å": "2 O, 1 Sb and 4 In", "bonds_broken": "3 In–O and 1 Sb–O", "bonds_made": "7 In–O and 1 Sb–O"}, "trapped_electrons'_Kohn–Sham_level_eV": {"r²SCAN": -0.24, "HSE06": -0.64, "DD-PBE0": -1.28, "HISS": -1.14, "HSE06, relaxed": -0.7}, "formation_energy_eV": {"r²SCAN": 3.38, "HSE06": 3.28, "DD-PBE0": 3.61, "HISS": 4.09, "HSE06, relaxed": 3.31}, "of_which_the_images'_correction_in_r²SCAN_eV": 0.1}, {"charge": "0", "starting_structures": "29", "trapped_electrons": {"of_the_highest_filled_level": "Sb with 5 O has 19% (and gains 0.80 e), In with 5 O has 13% (and gains 0.32 e)", "closest_of_those_metals": "Sb–In at 2.91 Å, against 3.12 in the perfect film"}, "film's_change": {"furthest_move": "O by 0.24 Å"}, "atoms_within_3.5_Å_xyz": "Sb 0.62 -1.75 0.04; In -1.38 -0.35 -1.53; O 2.24 -0.93 1.04; O -0.41 -2.09 1.70; O 0.22 1.31 2.52; O 1.76 -1.49 -1.69; O -1.09 -2.52 -0.89; In 2.04 1.38 1.59; In -0.98 -0.32 2.81; O -2.08 1.63 -1.67; O -2.70 -0.63 1.64; O -0.28 0.24 -3.33; O 3.09 1.41 -0.25; In -1.72 3.03 -0.04", "trapped_electrons'_Kohn–Sham_level_eV": {"r²SCAN": -0.47, "HSE06": -1.0, "DD-PBE0": -1.65, "HISS": -1.55, "HSE06, relaxed": -1.08}, "formation_energy_eV": {"r²SCAN": 3.45, "HSE06": 3.21, "DD-PBE0": 3.23, "HISS": 3.57, "HSE06, relaxed": 3.22}}], "level_(+2/0)_from_the_conduction_edge_eV": {"r²SCAN": 0.13, "HSE06": 0.04, "DD-PBE0": -0.26, "HISS": -0.31, "HSE06, relaxed": 0.01}, "that_level_with_the_lower_forms_one_hop_away_eV": {"r²SCAN": 0.64, "HSE06": 0.45, "DD-PBE0": 0.14, "HISS": 0.03, "HSE06, relaxed": 0.42}, "stable_charge_at_the_conduction_edge,_before_any_hop": {"r²SCAN": "+2", "HSE06": "+2", "DD-PBE0": "0", "HISS": "0", "HSE06, relaxed": "+2"}, "those_methods_agree_on_it": false, "levels_with_every_charge_at_the_chosen_site_eV": {"(+2/+1)": {"r²SCAN": 0.19, "HSE06": 0.16, "DD-PBE0": -0.14, "HISS": -0.09, "HSE06, relaxed": 0.12}, "(+1/0)": {"r²SCAN": 0.07, "HSE06": -0.07, "DD-PBE0": -0.39, "HISS": -0.52, "HSE06, relaxed": -0.09}}, "correlation_energy_U_there,_the_second_electron's_level_less_the_first's_eV": {"r²SCAN": -0.11, "HSE06": -0.22, "DD-PBE0": -0.24, "HISS": -0.43, "HSE06, relaxed": -0.21}, "notes": ["At charge +2, the film doesn't go back once the defect is undone, but in r²SCAN stays 0.12 eV over where it began.", "At charge +1, in r²SCAN, the highest filled level lies over the conduction edge or within 0.6 eV of it, so in a larger cell the band may take its electrons.", "At charge +1, the program warns of unconfirmed_state in HSE06, DD-PBE0, HISS and relaxed HSE06.", "In DD-PBE0 and HISS, the other charge is the stable one after that hop."], "note_on_the_runs": "A run of rough relaxations has up to four, with the time of all and the steps of the longest.", "run_times": ["rough r²SCAN relaxations of a search, in our DFT code, 29 runs (159 to 160 atoms): 88 to 1,824 s each on 4 vCPUs (AMD EPYC, Intel Xeon).", "relaxations with a learned potential, and not DFT, 2 runs (159 atoms): 4 to 6 s each on one shared H100.", "r²SCAN relaxation and single point, in our DFT code, 5 runs (159 to 160 atoms): 229 to 770 s each on 8 vCPUs (AMD EPYC, Intel Xeon).", "single points in HSE06, DD-PBE0, HISS, with the search for lower states, in our DFT code, 3 runs (159 to 160 atoms): 591 to 1,318 s each on 16 vCPUs (AMD EPYC, Intel Xeon).", "HSE06 relaxation and single point, in our DFT code, 3 runs (159 to 160 atoms): 349 to 541 s each on 16 vCPUs (AMD EPYC, Intel Xeon).", "single points in HSE06, DD-PBE0, HISS, with the search for lower states, in our DFT code (159 atoms): 194 s on one H100.", "HSE06 relaxation and single point, in our DFT code (159 atoms): 84 s on one H100.", "the molecule O₂ in each method, in our DFT code (2 atoms): 82 s on one H200.", "r²SCAN force constants by finite differences, in our DFT code (160 atoms): 266 s on 8 vCPUs (Intel Xeon).", "single points in r²SCAN, HSE06, DD-PBE0, HISS, with the search for lower states, in our DFT code (160 atoms): 2,685 s on 32 vCPUs (AMD EPYC).", "single points in HSE06, with the search for lower states, in our DFT code (160 atoms): 43 s on one H100."]}